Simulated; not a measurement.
{"formula": "VZn2", "space_group": "Cmcm", "property": "relaxed structure and formation energy", "method": {"name": "r²SCAN", "program": "dft", "known_error": "On magnetic metals in our tests, it missed measured formation enthalpies by 0.08 eV per atom and volumes by 2% on average. Its competing phases and elements may have used any of our builds. Put on one zero, their energies agreed within 0.13 meV per atom in nine of ten, but about one magnetic run in fifty ended in another state."}, "notes": ["A learned potential took the relaxation's first steps, and DFT finished it. No distortion of lower symmetry was looked for, except any that an order of spins or orbitals brings, so the crystal may be unstable against one.", "In our tests the cohesive energies of 22 transition metals missed by 0.4 eV per atom on average, and a compound carries its elements' errors in proportion.", "The states at the Fermi level are averaged over about 0.1 eV.", "A label such as Zn1 counts that element's sites, in the structure's order.", "The formation energy is relative to bcc V and hcp Zn.", "r²SCAN can give a metal moments that are too large, or that the real one lacks, and can choose the wrong order.", "r²SCAN's large moments on V made several metals' volumes over 5% too large in our tests."], "structure": {"cell": {"a": 2.671, "b": 14.302, "c": 4.373}, "sites": [["V", "4c", 0, 0.0461, 0.25], ["Zn", "4c", 0, 0.3831, 0.25], ["Zn", "4c", 0, 0.7165, 0.25]], "relaxed_in": "r²SCAN", "before_relaxation": {"source": "a calculated one from the Open Quantum Materials Database", "space_group": "Cmcm", "cell": {"a": 2.647, "b": 14.45, "c": 4.344}, "sites": [["V", "4c", 0, 0.0425, 0.25], ["Zn", "4c", 0, 0.3836, 0.25], ["Zn", "4c", 0, 0.7133, 0.25]]}}, "values": {"formation_energy_eV_per_atom": -0.076, "energy_above_hull_meV_per_atom": 45, "cohesive_energy_eV_per_atom": 2.61, "band_gap_eV": 0.0, "states_at_fermi_level_per_eV_per_atom": 0.36, "unenhanced_sommerfeld_coefficient_mJ_per_K2_per_mol_of_atoms": 0.84, "density_g_per_cm3": 7.22, "volume_Å3_per_atom": 13.92, "magnetic_order": "antiferromagnetic", "kind_of_order_is_decided_in_this_method": true, "net_moment_μB_per_formula_unit": 0.0, "dimensions_of_bonding": 3, "is_polar": false, "nearest_neighbours_Å": {"V–V": 2.55, "Zn–Zn": 2.61}, "neighbours": {"V": "4 V (2 at 2.55 and 2 at 2.67 Å) and 8 Zn (2 at 2.69, 4 at 2.76 and 2 at 2.78 Å) [anticuboctahedron]", "Zn1": "6 Zn (2 at 2.61, 2 at 2.67 and 2 at 2.73 Å) and 6 V (2 at 2.69 and 4 at 2.76 Å) [anticuboctahedron]", "Zn2": "10 Zn at 2.61 to 2.74 Å and 2 V at 2.78 Å [anticuboctahedron]"}, "lowest_mixture_of_other_formulas": [{"formula": "V2Zn3", "space_group": "I4/mmm", "share_of_atoms": 0.556, "formation_energy_eV_per_atom": -0.134, "structure_is_from": "Alexandria"}, {"formula": "VZn3", "space_group": "Pm-3m", "share_of_atoms": 0.444, "formation_energy_eV_per_atom": -0.106, "structure_is_from": "the Materials Project"}], "energy_above_that_mixture_meV_per_atom": 45}, "notes_on_the_results": {"notes": ["The hull is built from a list of measured and predicted phases of these elements, in the same method. Most of those were relaxed by a learned potential and then loosely by DFT, which in a few left the potential's cell as it was. Where a further search of such a phase's structure and magnetic order ended lower and lowers the hull, that result counts.", "Another structure of this formula, one from Alexandria in space group I4/mmm, lies 43 meV per atom below the crystal. That structure has a formation energy of −0.120 eV per atom and 13.8 Å³ per atom, and is listed with 3 atoms in its primitive cell. On its own mesh of k-points, that structure's gap is zero in r²SCAN."]}, "run_times": {"relaxation_and_ground_state": ["The learned potential PET-OMat, first guess at the structure, which DFT may not use (6 atoms): 6 s on 4 vCPUs (AMD EPYC).", "r²SCAN single point, 10 runs (6 atoms): from 5 s (560 k-points, light settings) to 24 s (1,120 k-points, spin-polarised) on 4 vCPUs, summing to 2.1 min.", "r²SCAN single point, 9 runs (12 atoms, spin-polarised): from 5 s to 18 s (both of those: 280 k-points, light settings) on 16 vCPUs, summing to 90 s.", "r²SCAN relaxation, 4 runs (spin-polarised): from 8 s to 25 s (both of those: 6 atoms, 450 k-points, 7 steps) on 16 vCPUs (AMD EPYC), summing to 71 s.", "r²SCAN single point with band energies (12 atoms, 540 k-points, bands at 365 k-points, spin-polarised): 27 s on 16 vCPUs (Intel Xeon).", "Together these used 59 vCPU-minutes."]}}